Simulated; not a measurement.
{"formula": "RbC3O3", "space_group": "C2/m", "property": "spin–orbit splittings at the band edges", "method": {"name": "r²SCAN with spin–orbit coupling", "program": "dft", "known_error": "In our tests on 11 semiconductors with no atom heavier than tellurium, r²SCAN's split-off energies were typically 5% under the measured ones (in Carrier and Wei, arXiv:cond-mat/0403409), while its gaps are usually too narrow, and its spin splittings have had only one test against measurement (Sakano et al., arXiv:1205.3005)."}, "notes": ["The bands, and so the gap, were made self-consistent with spin–orbit coupling, with no atom moved.", "The crystal has an inversion, which with time reversal keeps every level twofold, so no band's spins are split.", "Coordinates of k are in the reciprocal axes of the conventional cell.", "The remaining notes are on the crystal's structure and ground state.", "The gap in r²SCAN is typically 20 to 30% too narrow, by our tests."], "values": {"r²SCAN_gap_without_the_coupling_eV": 1.15, "r²SCAN_gap_with_the_coupling_eV": 1.15, "valence_top_at": "near k = (0.11, 0.06, 0.17)", "conduction_bottom_at": "Γ", "valence_spin_splitting_meV": 0, "valence_spin_splitting_coefficient_α_eV_Å": 0, "conduction_spin_splitting_meV": 0, "conduction_spin_splitting_coefficient_α_eV_Å": 0}, "structure": {"cell": {"a": 12.476, "b": 8.4, "c": 3.765, "beta": 97.91}, "sites": [["Rb", "4i", 0.1621, 0, 0.5859], ["C", "4g", 0, 0.3232, 0], ["C", "8j", 0.0891, 0.4119, 0.8689], ["O", "4g", 0, 0.1754, 0], ["O", "8j", 0.1643, 0.3395, 0.7573]], "relaxed_in": "r²SCAN", "starting_structure": "a measured one from the Crystallography Open Database"}, "ground_state": {"method": "r²SCAN", "program": "dft", "energy_above_hull_meV_per_atom": 264, "magnetic_order": "none"}, "notes_on_the_results": {"notes": ["Without the coupling, neither edge is a threefold level that lies clear of the other bands, so no split-off energy is given."]}, "run_times": {"this_property": ["r²SCAN+SOC single point with band energies (14 atoms, 45 k-points, with a search for the band edges over many further k-points): 9 s on 16 vCPUs (AMD EPYC)."]}}